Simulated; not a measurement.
{"formula": "ZnMnO(PO4)", "space_group": "C2/c", "property": "infrared spectrum", "method": {"name": "r²SCAN+U (U = 1.7 eV on Mn), from the harmonic vibrations at Γ and the Born charges, with those charges from Berry phases, and with the electronic permittivity in HSE06", "program": "dft", "known_error": "In our tests of r²SCAN on 200 measured infrared and Raman lines of 41 crystals, half of the frequencies were within 1.6% and nine in ten within 7%, soft ones worst, but no intensity was compared with a measurement; none of those tests was on a magnet."}, "notes": ["In our tests HSE06's electronic permittivity was 5% below the measured one in MnO, and 7 to 25% below PBEsol+U's in four oxides.", "By symmetry, the optical modes are 9Ag + 12Bg, seen in Raman spectra alone; and 11Au + 13Bu, seen in infrared spectra alone.", "Only a few kinds of bond are examined in naming a mode's motion, so it may also stretch others.", "The lines are at their harmonic, transverse frequencies. Stability away from Γ wasn't calculated. Intensities are areas, averaged over directions and for a mole of the formula as it's written. A relative one has the largest as 100, and is null where symmetry forbids the line. Brackets give the direction of the field that is absorbed. Only the main shares of the kinetic energy are given.", "The remaining notes are on the crystal's structure and ground state.", "In our tests on oxides, the gap in r²SCAN with a U missed measured ones by 0.5 eV on average, and was about as often too wide as too narrow.", "r²SCAN+U can choose the wrong magnetic order, or give one to a crystal that really has none."], "caution": "Some of these results are doubtful; see the notes after them.", "structure": {"cell": {"a": 7.172, "b": 8.32, "c": 6.834, "beta": 117.61}, "sites": [["Zn", "4e", 0, 0.3109, 0.25], ["Mn", "4a", 0, 0, 0], ["P", "4e", 0, 0.6339, 0.25], ["O", "4e", 0, 0.0851, 0.25], ["O", "8f", 0.0171, 0.2617, 0.5751], ["O", "8f", 0.1847, 0.4898, 0.8542]], "relaxed_in": "r²SCAN+U (U = 1.7 eV on Mn)", "starting_structure": "a calculated one from the Materials Project"}, "values": {"infrared_active_lines": 24, "strongest_line_cm-1": 672, "its_intensity_km_per_mol": 1446, "total_intensity_km_per_mol": 6756, "highest_polar_longitudinal_frequency_cm-1": 1142, "lines": [{"frequency_cm-1": 21, "symmetry": "Bg", "relative_intensity": null, "raman_active": true, "kinetic_energy": "Zn 51%, O 41%"}, {"frequency_cm-1": 81, "symmetry": "Bu (⊥ b)", "relative_intensity": 5, "raman_active": false, "kinetic_energy": "Zn 60%, O 21%"}, {"frequency_cm-1": 86, "symmetry": "Bu (⊥ b)", "relative_intensity": 6, "raman_active": false, "kinetic_energy": "Zn 63%, Mn 24%"}, {"frequency_cm-1": 92, "symmetry": "Bg", "relative_intensity": null, "raman_active": true, "kinetic_energy": "Zn 91%"}, {"frequency_cm-1": 110, "symmetry": "Bg", "relative_intensity": null, "raman_active": true, "kinetic_energy": "O 67%, Zn 25%"}, {"frequency_cm-1": 141, "symmetry": "Ag", "relative_intensity": null, "raman_active": true, "kinetic_energy": "O 86%", "motion": "turns PO₄ groups"}, {"frequency_cm-1": 146, "symmetry": "Au (∥ b)", "relative_intensity": 0, "raman_active": false, "kinetic_energy": "O 93%", "motion": "turns PO₄ groups"}, {"frequency_cm-1": 167, "symmetry": "Bg", "relative_intensity": null, "raman_active": true, "kinetic_energy": "O 60%, Zn 30%"}, {"frequency_cm-1": 191, "symmetry": "Bu (⊥ b)", "relative_intensity": 4, "raman_active": false, "kinetic_energy": "O 56%, Mn 32%"}, {"frequency_cm-1": 200, "symmetry": "Bg", "relative_intensity": null, "raman_active": true, "kinetic_energy": "O 83%, P 15%", "motion": "turns PO₄ groups"}, {"frequency_cm-1": 203, "symmetry": "Ag", "relative_intensity": null, "raman_active": true, "kinetic_energy": "O 46%, Zn 45%"}, {"frequency_cm-1": 214, "symmetry": "Bu (⊥ b)", "relative_intensity": 9, "raman_active": false, "kinetic_energy": "O 52%, Mn 38%"}, {"frequency_cm-1": 235, "symmetry": "Au (∥ b)", "relative_intensity": 10, "raman_active": false, "kinetic_energy": "Mn 78%"}, {"frequency_cm-1": 244, "symmetry": "Bu (⊥ b)", "relative_intensity": 1, "raman_active": false, "kinetic_energy": "O 47%, Mn 46%"}, {"frequency_cm-1": 253, "symmetry": "Bu (⊥ b)", "relative_intensity": 8, "raman_active": false, "kinetic_energy": "O 65%, Mn 30%"}, {"frequency_cm-1": 263, "symmetry": "Au (∥ b)", "relative_intensity": 4, "raman_active": false, "kinetic_energy": "Mn 52%, O 24%"}, {"frequency_cm-1": 296, "symmetry": "Bu (⊥ b)", "relative_intensity": 24, "raman_active": false, "kinetic_energy": "O 66%, Mn 32%"}, {"frequency_cm-1": 299, "symmetry": "Bg", "relative_intensity": null, "raman_active": true, "kinetic_energy": "O 92%"}, {"frequency_cm-1": 304, "symmetry": "Ag", "relative_intensity": null, "raman_active": true, "kinetic_energy": "O 52%, Zn 33%, P 15%"}, {"frequency_cm-1": 304, "symmetry": "Au (∥ b)", "relative_intensity": 9, "raman_active": false, "kinetic_energy": "Mn 48%, O 29%, Zn 20%"}, {"frequency_cm-1": 317, "symmetry": "Bg", "relative_intensity": null, "raman_active": true, "kinetic_energy": "O 78%, P 21%", "motion": "stretches Zn–O and Mn–O"}, {"frequency_cm-1": 348, "symmetry": "Ag", "relative_intensity": null, "raman_active": true, "kinetic_energy": "O 99%", "motion": "bends PO₄ groups"}, {"frequency_cm-1": 359, "symmetry": "Au (∥ b)", "relative_intensity": 0, "raman_active": false, "kinetic_energy": "O 82%", "motion": "bends PO₄ groups"}, {"frequency_cm-1": 389, "symmetry": "Bu (⊥ b)", "relative_intensity": 12, "raman_active": false, "kinetic_energy": "O 71%, Mn 19%", "motion": "turns PO₄ groups"}, {"frequency_cm-1": 440, "symmetry": "Au (∥ b)", "relative_intensity": 2, "raman_active": false, "kinetic_energy": "Mn 60%, O 26%"}, {"frequency_cm-1": 471, "symmetry": "Ag", "relative_intensity": null, "raman_active": true, "kinetic_energy": "O 96%", "motion": "bends PO₄ groups"}, {"frequency_cm-1": 521, "symmetry": "Au (∥ b)", "relative_intensity": 0, "raman_active": false, "kinetic_energy": "O 87%", "motion": "bends PO₄ groups"}, {"frequency_cm-1": 521, "symmetry": "Bu (⊥ b)", "relative_intensity": 3, "raman_active": false, "kinetic_energy": "O 68%, P 29%", "motion": "bends PO₄ groups"}, {"frequency_cm-1": 537, "symmetry": "Bu (⊥ b)", "relative_intensity": 4, "raman_active": false, "kinetic_energy": "O 73%, P 24%", "motion": "bends PO₄ groups"}, {"frequency_cm-1": 546, "symmetry": "Bg", "relative_intensity": null, "raman_active": true, "kinetic_energy": "O 77%, P 23%", "motion": "bends PO₄ groups"}, {"frequency_cm-1": 553, "symmetry": "Bg", "relative_intensity": null, "raman_active": true, "kinetic_energy": "O 78%, P 21%", "motion": "bends PO₄ groups"}, {"frequency_cm-1": 592, "symmetry": "Ag", "relative_intensity": null, "raman_active": true, "kinetic_energy": "O 88%", "motion": "stretches Zn–O"}, {"frequency_cm-1": 637, "symmetry": "Au (∥ b)", "relative_intensity": 18, "raman_active": false, "kinetic_energy": "O 80%, Mn 16%", "motion": "stretches Zn–O and Mn–O"}, {"frequency_cm-1": 657, "symmetry": "Au (∥ b)", "relative_intensity": 22, "raman_active": false, "kinetic_energy": "O 73%, P 23%", "motion": "bends PO₄ groups"}, {"frequency_cm-1": 658, "symmetry": "Ag", "relative_intensity": null, "raman_active": true, "kinetic_energy": "O 75%, P 24%", "motion": "bends PO₄ groups"}, {"frequency_cm-1": 672, "symmetry": "Bu (⊥ b)", "relative_intensity": 100, "raman_active": false, "kinetic_energy": "O 83%, Mn 16%", "motion": "stretches Mn–O"}, {"frequency_cm-1": 718, "symmetry": "Bg", "relative_intensity": null, "raman_active": true, "kinetic_energy": "O 96%", "motion": "stretches Mn–O"}, {"frequency_cm-1": 916, "symmetry": "Bg", "relative_intensity": null, "raman_active": true, "kinetic_energy": "O 61%, P 38%", "motion": "stretches P–O antisymmetrically"}, {"frequency_cm-1": 923, "symmetry": "Bu (⊥ b)", "relative_intensity": 86, "raman_active": false, "kinetic_energy": "O 61%, P 39%", "motion": "stretches P–O antisymmetrically"}, {"frequency_cm-1": 964, "symmetry": "Au (∥ b)", "relative_intensity": 2, "raman_active": false, "kinetic_energy": "O 97%", "motion": "stretches P–O symmetrically"}, {"frequency_cm-1": 966, "symmetry": "Ag", "relative_intensity": null, "raman_active": true, "kinetic_energy": "O 95%", "motion": "stretches P–O"}, {"frequency_cm-1": 1009, "symmetry": "Ag", "relative_intensity": null, "raman_active": true, "kinetic_energy": "O 64%, P 36%", "motion": "stretches P–O antisymmetrically"}, {"frequency_cm-1": 1042, "symmetry": "Au (∥ b)", "relative_intensity": 69, "raman_active": false, "kinetic_energy": "O 61%, P 39%", "motion": "stretches P–O antisymmetrically"}, {"frequency_cm-1": 1056, "symmetry": "Bu (⊥ b)", "relative_intensity": 68, "raman_active": false, "kinetic_energy": "O 58%, P 42%", "motion": "stretches P–O antisymmetrically"}, {"frequency_cm-1": 1074, "symmetry": "Bg", "relative_intensity": null, "raman_active": true, "kinetic_energy": "O 58%, P 41%", "motion": "stretches P–O antisymmetrically"}]}, "ground_state": {"method": "r²SCAN+U", "program": "dft", "energy_above_hull_meV_per_atom": 25, "magnetic_order": "antiferromagnetic"}, "notes_on_the_results": {"notes": ["The second strongest line, at 923 cm⁻¹, is 86% as strong as the strongest, so a small error could make them change places.", "The Born charges, as means over directions and each element's atoms, are 2.29 for Zn, 3.67 for Mn, 3.83 for P and −1.96 for O. A line's dipole needn't follow from the mean Born charges, since their principal values run from 1.75 to 2.69 for Zn, from 2.41 to 4.96 for Mn and from −3.92 to −0.99 for O.", "The lowest vibration at Γ, at 21 cm⁻¹, is too near zero to tell whether the crystal would distort."]}, "run_times": {"this_property": ["r²SCAN+U finite-difference Γ-point phonons with their ground state (32 atoms, 72 k-points, spin-polarised): 13 min on 16 vCPUs (AMD EPYC).", "r²SCAN+U single point with Berry-phase polarisation, 25 runs (32 atoms, 180 k-points, spin-polarised): 24 s to 3.7 min each on 16 vCPUs, summing to 47 min.", "HSE06 single point (32 atoms, 24 k-points, spin-polarised): 6.5 min on 16 vCPUs (AMD EPYC).", "HSE06 DFPT permittivity and Born charges with their ground state (32 atoms, 24 k-points, further k-points of its own for the field's response, spin-polarised): 7.0 min on 32 vCPUs (AMD EPYC).", "Together these used 21 vCPU-hours."]}}